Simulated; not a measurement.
{"formula": "HgCd4O5", "space_group": "I4/m", "property": "surface energy and work function", "of": {"face": "(1 1 0)", "terminations": ["HgO, with CdO at 1.06 Å beneath it as cut", "CdO, with CdO at 1.11 Å and CdO at 2.07 Å beneath it as cut"]}, "method": {"name": "r²SCAN on a slab", "program": "dft", "known_error": "In our r²SCAN tests, work functions were 0.2 eV too low on average and up to 0.7 (37 faces of 16 crystals), and five elements' mean surface energies within 21% of measurement; compounds' are untested."}, "notes": ["The surface stress is rough: in our test on one face of a metal, it went from 0.8 to 1.9 N/m with the mesh and the thickness.", "The cut breaks 16.0 Cd–O (2.34 to 2.39 Å) and 8.0 Hg–O (2.45 Å) bonds per nm², for the two new faces together.", "The slab's two sides differ, so its energy and stress are their means, and any pair of numbers is in the order of the terminations.", "The slab is bare and stoichiometric. A learned potential (PET-OMat) chose its cut and starting positions, from which r²SCAN relaxed it, with its middle held. A reconstruction may have been missed, and no other thickness was tried.", "The values leave out spin–orbit coupling."], "structure": {"cell": {"a": 7.514, "c": 4.711}, "sites": [["Hg", "2a", 0, 0, 0], ["Cd", "8h", 0.1989, 0.3969, 0], ["O", "2b", 0, 0, 0.5], ["O", "8h", 0.1061, 0.6912, 0]], "relaxed_in": "r²SCAN", "starting_structure": "a calculated one from the Alexandria database", "slab": {"atoms": 30, "thickness_A": 15.9, "surface_cell": {"a": 4.71, "b": 5.81, "gamma": 66.1}}}, "values": {"mean_surface_energy_J_per_m2": 0.98, "work_function_eV": [5.18, 4.76], "mean_tensile_surface_stress_averaged_over_directions_N_per_m": 1.8, "outer_atoms_move_out_from_slab_middle_A": [{"O": -0.11, "Hg": 0.01}, {"O": -0.04, "Cd": -0.09}]}, "ground_state": {"method": "r²SCAN", "program": "dft", "energy_above_hull_meV_per_atom": 46, "magnetic_order": "none"}, "notes_on_the_results": {"notes": ["Another cut of this face gives 1.01 J/m²."]}, "run_times": {"this_property": ["The learned potential PET-OMat, first guess at the structure, which DFT may not use (10 atoms): 13 s on 4 vCPUs (AMD EPYC).", "The learned potential PET-OMat, screening and relaxations of candidate slabs, 3 runs (at most 112 atoms): from 57 s (1 face) to 8.3 min (14 faces) on 16 vCPUs (AMD EPYC), summing to 10 min.", "r²SCAN relaxation in a fixed cell, 5 runs (cell with vacuum): from 36 s (30 atoms, 40 k-points, 4 steps) to 3.7 min (100 atoms, 12 k-points, 5 steps) on 16 vCPUs (AMD EPYC), summing to 8.4 min.", "r²SCAN single point, 8 runs: from 38 s (10 atoms, 1,728 k-points) to 5.3 min (100 atoms, 30 k-points, cell with vacuum) on 16 vCPUs, summing to 13 min.", "r²SCAN single point, 2 runs: 5 s (20 atoms, 864 k-points) and 6 s (60 atoms, 48 k-points, cell with vacuum) on one H100 GPU.", "r²SCAN single point with band energies (100 atoms, 30 k-points, bands at 14 k-points, cell with vacuum): 7.2 min on 16 vCPUs (AMD EPYC).", "Together these used 10 vCPU-hours and 11 s of an H100.", "These runs were for 5 cuts of its faces together."]}}